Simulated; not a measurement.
{"formula": "BaSeF6", "space_group": "R-3m", "property": "relaxed structure and formation energy", "method": {"name": "r²SCAN", "program": "dft", "known_error": "On oxides and halides in our tests, it missed measured formation enthalpies by 0.07 eV per atom and volumes by 1% on average. Its competing phases and elements may have used any of our builds. Put on one zero, their energies agreed within 0.13 meV per atom in nine of ten, but about one magnetic run in fifty ended in another state."}, "notes": ["A learned potential took the relaxation's first steps, and DFT finished it. No distortion of lower symmetry was looked for, except any that an order of spins or orbitals brings, so the crystal may be unstable against one.", "The hull is built from a list of measured and predicted phases of these elements, in the same method. Most of those were relaxed by a learned potential and then loosely by DFT, which in a few left the potential's cell as it was.", "The formation energy is relative to bcc Ba, trigonal Se and F₂ molecules.", "Our list of phases has no other structure of this formula, so none was compared.", "The gap of a halide in r²SCAN is typically 25 to 35% too narrow, by our tests."], "values": {"formation_energy_eV_per_atom": -2.672, "energy_above_hull_meV_per_atom": 44, "cohesive_energy_eV_per_atom": 3.9, "band_gap_eV": 4.46, "gap_is_direct": false, "least_direct_gap_eV": 4.57, "density_g_per_cm3": 4.61, "volume_Å3_per_atom": 14.87, "magnetic_order": "none", "dimensions_of_bonding": 3, "is_polar": false, "nearest_neighbours_Å": {"Se–F": 1.94, "Ba–F": 2.8}, "neighbours": {"Ba": "12 F (6 at 2.80 and 6 at 2.90 Å)", "Se": "6 F at 1.94 Å [SeF₆ octahedron, angles 86 to 94°]", "F": "1 Se at 1.94 Å and 2 Ba at 2.80 and 2.90 Å"}, "lowest_mixture_of_other_formulas": [{"formula": "BaSe2F10", "space_group": "C2/c", "share_of_atoms": 0.812, "formation_energy_eV_per_atom": -2.378, "structure_is_by_analogy": true}, {"formula": "BaF2", "space_group": "Fm-3m", "share_of_atoms": 0.188, "formation_energy_eV_per_atom": -4.183, "structure_is_from": "the Materials Project"}], "energy_above_that_mixture_meV_per_atom": 44}, "structure": {"cell": {"a": 7.506, "c": 7.316}, "sites": [["Ba", "3a", 0, 0, 0], ["Se", "3b", 0, 0, 0.5], ["F", "18h", 0.1176, 0.8824, 0.6639]], "relaxed_in": "r²SCAN", "before_relaxation": {"source": "a calculated one from the Alexandria database", "space_group": "R-3m", "cell": {"a": 7.624, "c": 7.427}, "sites": [["Ba", "3a", 0, 0, 0], ["Se", "3b", 0, 0, 0.5], ["F", "18h", 0.117, 0.883, 0.6632]]}}, "notes_on_the_results": {"notes": ["Through its 12 F, Ba shares faces with 2 Se, edges with 6 Ba, and corners with 6 Se. Through its 6 F, Se shares faces with 2 Ba, and corners with 6 Ba.", "The relaxed crystal is itself among the listed phases, one from Alexandria.", "No moments survive from a start with parallel spins.", "The band gap is indirect, from a point near k = (0, 0, 0.8) to the zone-boundary point k = (0.5, 0, 0.5). The least direct gap lies at the zone-boundary point k = (0.5, 0, 0.5). Here k is in the reciprocal axes of the conventional cell."]}, "run_times": {"relaxation_and_ground_state": ["The learned potential PET-MAD, first guess at the structure, which DFT may not use (8 atoms): 10 s on 4 vCPUs (Intel Xeon).", "r²SCAN single point, 2 runs (8 atoms): 6 s (100 k-points, spin-polarised) and 7 s (320 k-points) on 4 vCPUs (Intel Xeon).", "r²SCAN relaxation (8 atoms, 100 k-points, 5 steps): 7 s on 4 vCPUs (Intel Xeon).", "r²SCAN single point with band energies, 2 runs (8 atoms, 100 k-points): 10 s (bands at 34 k-points) and 11 s (bands at 84 k-points) on 4 vCPUs (Intel Xeon).", "Together these used 3.4 vCPU-minutes."]}}